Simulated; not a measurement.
{"formula": "CuGaGeTe4", "space_group": "I-4", "property": "lattice thermal conductivity", "of": {"temperature_K": 600}, "method": {"name": "the phonons' Boltzmann equation with three-phonon, four-phonon and isotope scattering, and wave-like tunnelling between branches, on forces from r²SCAN+rVV10", "program": "The DFT code, phono3py 4.13 and FourPhonon 1.3, with our own scripts for the force constants", "known_error": "In our test of r²SCAN near 300 K on 7 crystals with such strongly damped phonons, it was typically a factor of 1.4 from the measured value, and mostly too low."}, "notes": ["The crystal is taken as perfectly ordered, and any mixing of its elements on one kind of site, as in a solid solution, would usually lower the conductivity, and greatly if their masses differ widely.", "The conductivity is a mean over directions, for the perfect lattice as it is at 0 K, whether or not that survives to this temperature.", "The force constants were fitted to the forces in 206 randomly displaced supercells, with Born charges found by perturbation theory with r²SCAN.", "The strongest bonds set the cubic forces' share, which says little of a loosely held atom.", "The carriers' medians are weighted by the heat that each mode carries, and that of the free path needn't be the product of the other two. These medians follow whichever modes still carry the heat, so more scattering can raise them.", "Branches are counted from the lowest at each wavevector.", "The phonons' mesh has 1,210 wavevectors, and a listed mode's share of the heat is that of all its equivalent wavevectors together. The modes nearest Γ also stand for the longer waves that the mesh misses, so their shares, and those of the lowest frequencies, depend on the mesh.", "Tunnelling between branches is in the conductivity, and is left out of the shares of the heat and of the medians.", "Wavevectors q are in the reciprocal axes of the conventional cell.", "The values leave out spin–orbit coupling.", "The remaining notes are on the crystal's structure and ground state.", "r²SCAN+rVV10 puts Cu's and Ag's filled d levels too high, so such a compound's gap is typically 0.6 to 1.1 eV too narrow, and can close.", "With spin–orbit coupling a gap in r²SCAN+rVV10 is usually too narrow, so it needn't be nearer the real one than the gap without."], "caution": "Some of these results are doubtful; see the notes after them.", "structure": {"cell": {"a": 5.891, "c": 11.668}, "sites": [["Cu", "2a", 0, 0, 0], ["Ga", "2c", 0, 0.5, 0.25], ["Ge", "2b", 0, 0, 0.5], ["Te", "8g", 0.2271, 0.2667, 0.868]], "relaxed_in": "r²SCAN+rVV10", "starting_structure": "a calculated one, made by putting other elements into a structure from the Materials Project or the Crystallography Open Database and relaxing it with the learned potential PET-OMat"}, "values": {"conductivity_W_per_m_K": 2.3, "conductivity_by_axis_W_per_m_K": {"a": 2.4, "b": 2.4, "c": 2.2}, "isotopically_pure_conductivity_W_per_m_K": 2.4, "conductivity_in_100_nm_grains_W_per_m_K": 1.7, "conductivity_by_axis_within_one_100_nm_grain_W_per_m_K": {"a": 1.7, "b": 1.7, "c": 1.5}, "frequency_below_which_heat_is_carried_in_100_nm_grains_cm-1": {"50%": 40, "90%": 72}, "percent_of_heat_by_the_lowest_three_branches_in_100_nm_grains": 75, "lattice_thermal_diffusivity_mm2_per_s": 1.7, "isochoric_heat_capacity_MJ_per_m3_K": 1.42, "heat_carriers": {"median_free_path_nm": 34, "median_speed_km_per_s": 1.7, "median_lifetime_ps": 18, "percent_of_heat_capacity_that_carries_half_the_heat": 1.5}, "frequency_below_which_heat_is_carried_cm-1": {"50%": 34, "90%": 68}, "percent_of_heat_by_frequency_cm-1": {"0 to 20": 20, "20 to 30": 18, "30 to 40": 24, "40 to 50": 16, "50 to 60": 7, "60 to 70": 6, "70 to 80": 5, "over 80": 4}, "percent_of_heat_by_branch": {"1": 31, "2": 28, "3": 23, "4": 3, "5": 3, "6": 4, "7 to 21": 8}, "modes_that_carry_the_most_heat": [{"branch": 3, "at": "q = (1/11, 0, 0)", "equivalent_wavevectors": 4, "frequency_cm-1": 16, "speed_km_per_s": 3.1, "lifetime_ps": 64, "percent_of_heat": 3.4}, {"branch": 3, "at": "q = (1/11, 0, 1/5)", "equivalent_wavevectors": 8, "frequency_cm-1": 26, "speed_km_per_s": 3.2, "lifetime_ps": 25, "percent_of_heat": 2.5}, {"branch": 1, "at": "q = (1/11, 0, 1/5)", "equivalent_wavevectors": 8, "frequency_cm-1": 12, "speed_km_per_s": 1.6, "lifetime_ps": 97, "percent_of_heat": 2.4}, {"branch": 2, "at": "q = (1/11, 0, 0)", "equivalent_wavevectors": 4, "frequency_cm-1": 12, "speed_km_per_s": 2.3, "lifetime_ps": 79, "percent_of_heat": 2.1}, {"branch": 1, "at": "q = (1/11, 0, 0)", "equivalent_wavevectors": 4, "frequency_cm-1": 11, "speed_km_per_s": 2.2, "lifetime_ps": 85, "percent_of_heat": 2.1}, {"branch": 3, "at": "q = (0, 0, 1/5)", "equivalent_wavevectors": 2, "frequency_cm-1": 18, "speed_km_per_s": 3.1, "lifetime_ps": 62, "percent_of_heat": 1.8}, {"branch": 3, "at": "q = (1/11, 1/11, 1/5)", "equivalent_wavevectors": 8, "frequency_cm-1": 34, "speed_km_per_s": 3.3, "lifetime_ps": 20, "percent_of_heat": 1.8}, {"branch": 2, "at": "q = (1/11, 0, 1/5)", "equivalent_wavevectors": 8, "frequency_cm-1": 18, "speed_km_per_s": 2.3, "lifetime_ps": 35, "percent_of_heat": 1.8}], "heat_capacity_weighted_anharmonic_linewidth_percent_of_frequency": 4.1, "that_linewidth_without_four_phonon_scattering_percent": 1.1, "cubic_forces_at_classical_thermal_displacements_percent_of_harmonic": 27, "four_phonon_percent_of_heat_carrying_phonons_scattering": 15, "tunnelling_percent_of_conductivity": 3}, "ground_state": {"method": "r²SCAN+rVV10", "program": "dft", "energy_above_hull_meV_per_atom": 0, "magnetic_order": "none"}, "notes_on_the_results": {"notes": ["The conductivity would be 19% higher without four-phonon scattering, and 1% lower in the relaxation-time approximation.", "Our own correction for the longest sound waves, which phono3py's mesh samples poorly, gives 10% of the conductivity.", "The grains' walls are taken to scatter every phonon. The conductivity in grains includes 0.08 W/(m K) of tunnelling, which was calculated again with the walls' scattering added to the modes' widths. The values by axis within one grain include tunnelling.", "Tunnelling isn't calculated again for the mean values without four-phonon scattering and with one isotope of each element, but is held at 0.08 W/(m K).", "By the fitted force constants, the lowest optical mode at Γ is 59 cm⁻¹, moving the atoms mostly perpendicular to c, with 72% of its kinetic energy on Te and 13% on Cu; and the lowest mode of the waves that double the cell, at q = (1/2, 1/2, 0), is 38 cm⁻¹, with 69% of its kinetic energy on Te and 15% on Ga. Under 40 cm⁻¹ the fit can be off by tens of cm⁻¹, and can hide a weak instability. A mode can be low because its atoms are heavy, so these shares needn't show which atom is held most loosely.", "At 600 K its phonons are strongly damped. Heat then also shifts their frequencies, which is left out, and can change the value by a third or more.", "A separate calculation of its harmonic spectrum, by frozen waves, found no imaginary mode at its own wavevectors."]}, "run_times": {"this_property": ["Drawing of randomly displaced supercells: 2 s on 4 vCPUs (AMD EPYC).", "r²SCAN+rVV10 single point, 38 runs: from 13 s (28 atoms, 32 k-points) to 3.2 min (35 atoms, 60 k-points) on 16 vCPUs, summing to 18 min.", "r²SCAN+rVV10 single point, 164 runs: from 22 s (21 atoms, 32 k-points) to 6.6 min (35 atoms, 30 k-points) on 4 vCPUs, summing to 3.6 h.", "r²SCAN+rVV10 single point, 8 runs: from 3 s (35 atoms, 20 k-points) to 4 s (35 atoms, 3×3×3 k-mesh) on one H100 GPU, summing to 27 s.", "r²SCAN DFPT permittivity and Born charges with their ground state (7 atoms, 200 k-points, 600-point k-mesh for the density and further k-points of its own for the field's response): 9.3 min on 4 vCPUs (Intel Xeon 6975P-C).", "phono3py and FourPhonon, phonon Boltzmann transport with three-phonon scattering and randomly sampled four-phonon processes, after a fit of force constants to given forces (7 atoms, 1,210 three-phonon q-points): 4.1 min on 16 vCPUs (AMD EPYC).", "Together these used 21 vCPU-hours and 27 s of an H100."]}}